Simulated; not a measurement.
{"formula": "Y2MnAg", "space_group": "P4/mmm", "property": "magnetocrystalline anisotropy and orbital moments", "method": {"name": "r²SCAN with spin–orbit coupling, in the projected form, by second variation, summed by tetrahedra", "program": "dft", "known_error": "On 20 ferromagnetic metals in our tests, given their measured structures and orders, it had the measured easy direction for 16 and the anisotropy constant within a factor of two for 10, but another order can reverse its sign. r²SCAN has no unique form for spins that can tilt. On 60 random magnets with small cells, in the DFT code but with smearing, older PAW data and coarser k-meshes, the spin–orbit part in its multicollinear form, which we trust less, differed from the projected form's by a median of 21%, and had the other sign for 6. In the projected form, second variation came within 10% of self-consistent runs for 56 of the 58 of those that had both."}, "notes": ["The anisotropy is for 0 K, and includes the dipolar energy. We haven't tested the orbital moments against measurements.", "The remaining notes are on the crystal's structure and ground state.", "r²SCAN can give a metal moments that are too large, or that the real one lacks, and can choose the wrong order."], "structure": {"cell": {"a": 3.627, "c": 7.238}, "sites": [["Y", "2g", 0, 0, 0.2464], ["Mn", "1c", 0.5, 0.5, 0], ["Ag", "1d", 0.5, 0.5, 0.5]], "relaxed_in": "r²SCAN", "starting_structure": "a calculated one from the Alexandria database"}, "values": {"anisotropy_constant_MJ_per_m3": -0.17, "anisotropy_energy_meV_per_magnetic_atom": -0.1, "easy_plane_at_right_angles_to": "c", "direction_is_clear_of_the_k_point_error": true, "field_that_turns_it_out_of_the_plane_T": 0.9, "spin_magnetisation_T": 0.48, "orbital_moments_μB": {"spins along c": {"Y": -0.001, "Mn": 0.004}, "spins along a": {"Y": -0.005, "Mn": 0.002}}}, "ground_state": {"method": "r²SCAN", "program": "dft", "energy_above_hull_meV_per_atom": 41, "magnetic_order": "ferromagnetic"}, "notes_on_the_results": {"notes": ["Spin–orbit coupling is added to the collinear state by second variation. In r²SCAN the spin moments within atomic spheres are Y −0.11, Mn 4.22 μB.", "The spins lie in the plane at right angles to c. Along c they cost 0.101 meV per magnetic atom more, so K = −0.171 MJ/m³, to within about 0.008 from the k-points and how they are summed.", "In meV per magnetic atom, the energy along a less that along c is made of −0.045 from spin–orbit coupling in second variation with smearing, +0.005 from removing the smearing and −0.061 from the dipolar fields between the atoms (without a sample's shape). Half the change in each element's spin–orbit energy is Y −0.014, Mn +0.025, Ag −0.055. That splits what two elements cause together equally between them, and would add up to the first part if second order were exact.", "Orbital moments are means over a site's atoms, projected on orthogonalised (Löwdin) atomic orbitals, in second variation, and positive where parallel to the atom's spin.", "As a magnet it has no easy axis, and so no magnetic hardness.", "The dipolar part is summed over the spin density of the run without spin–orbit coupling. It leaves out each atom's field on itself, taking an atom to be all the points that lie nearest to it. With touching spheres as the atoms, it would be −0.058 meV per magnetic atom, in place of −0.061.", "In its projected form, r²SCAN sees the spin density only along the direction that is being tested, so a tilt of the spins away from that direction has no exchange field.", "The finest k-mesh has 3,456 points. The directions' energies are summed on it by tetrahedra, which have no smearing but converge more slowly with the k-mesh. The density, the spin and orbital moments and the elements' shares have a Gaussian smearing of 0.1 eV. The PAW data and the cutoff, of 528 eV, are the defaults of the DFT code."]}, "run_times": {"this_property": ["r²SCAN single point (4 atoms, 432 k-points, spin-polarised): 15 s on 4 vCPUs (Intel Xeon).", "NumPy and SciPy, dipolar sum over the spin density: 2 s on 4 vCPUs (Intel Xeon).", "r²SCAN single point with force-theorem magnetic anisotropy, continued from the converged state (4 atoms, 432 k-points, 3,456-point k-mesh for the non-self-consistent bands, spin-polarised): 92 s on 4 vCPUs (Intel Xeon).", "Together these used 7.3 vCPU-minutes."]}}